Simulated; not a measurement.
{"formula": "MnIr3Al4", "space_group": "Pmmm", "property": "phonon-limited electrical resistivity", "method": {"name": "An attempt at harmonic phonons and their coupling to each spin's electrons by linear response in PBEsol, without spin–orbit coupling, and then at the Boltzmann equation with the spins held as they came out, whose result our own script scales to the converged plasma energies", "program": "dft"}, "notes": ["Magnons and disorder of the spins are left out. They add to the resistivity and mix the two spins' currents, the more so the nearer the ordering temperature is, which isn't calculated here. Spin–orbit coupling, which mixes the spins, is left out too, and may matter with Ir.", "These numbers are for spins that are held in order, which can itself make directions differ. If the real crystal orders only below 300 K, or not at all, then at 300 K its current isn't polarised, and any disordered moments may scatter more than the phonons do.", "It's in PBEsol since we don't run r²SCAN's linear response on magnets.", "The remaining notes are on the crystal's structure and ground state.", "r²SCAN can give a metal moments that are too large, or that the real one lacks, and can choose the wrong order."], "caution": "Some of these results are doubtful; see the notes after them.", "values": {"resistivity_300K_microohm_cm": null}, "structure": {"cell": {"a": 2.989, "b": 4.235, "c": 8.507}, "sites": [["Mn", "1a", 0, 0, 0], ["Ir", "1c", 0, 0, 0.5], ["Ir", "2r", 0, 0.5, 0.2488], ["Al", "1f", 0.5, 0.5, 0], ["Al", "1h", 0.5, 0.5, 0.5], ["Al", "2s", 0.5, 0, 0.2508]], "relaxed_in": "r²SCAN", "starting_structure": "a calculated one from the Alexandria database"}, "ground_state": {"method": "r²SCAN", "program": "dft", "energy_above_hull_meV_per_atom": 59, "magnetic_order": "ferromagnetic"}, "notes_on_the_results": {"notes": ["No value is given. PBEsol loses or turns 55% of its moments, so the response would be of another state than the ground state's. Either state may be the real one.", "The run's numbers follow all the same. They may be far off.", "The DFT code relaxed the crystal again in PBEsol, starting from the ground state's magnetic order, where its volume is 2.9% smaller. The moments within its atoms' spheres are 55% below the ground state's, and its net moment is 1.31 μB per formula unit, against the ground state's 2.83. Linear response gave its harmonic phonons and their coupling to each spin's electrons, on a mesh that stands for a supercell 12 Å wide.", "With the spins held as they came out, the Boltzmann equation gives a perfect crystal 5.06 μΩ cm from phonons at 300 K, as the inverse of its mean conductivity. It is 4.28 along a, 5.45 along b and 5.68 along c. The mean free path, weighted by the current, is 68.5 nm.", "Carriers, in PBEsol: those of the majority spin have a plasma energy of 3.43 eV and 0.064 states per eV per atom, with λ = 0.059 and λ_tr = 0.066. Those of the minority have a plasma energy of 3.11 eV and 0.28 states per eV per atom, with λ = 0.68 and λ_tr = 0.57. λ_tr counts each collision by how much it turns the current.", "By Ziman's formula, each spin's conductivity goes as its plasma energy squared over λ_tr. If only phonons scatter, and no collision flips a spin, the current's spin polarisation is then +83%.", "By Drude's formula, the resistivity is scaled from the plasma energies on the Fermi surface's mesh to the converged ones. On half as many points along each axis of that mesh, it differs by up to 3%. For any spin that carries much of the current, the full mesh's density of states is within 3% of the converged one. The phonons' own mesh wasn't refined. At q = (0, 0, 0.5), q = (0, 0.5, 0), q = (0, 0.5, 0.5), q = (0.5, 0, 0), q = (0.5, 0.5, 0) and q = (0.5, 0.5, 0.5) in the reciprocal axes of the cell that is given, where a distortion would double the primitive cell, the phonons are merely interpolated, so an instability there could be missed."], "on_the_method": {"known_error": "It leaves out magnons and disorder of the spins, and in our tests it gave 0.24 to 0.79 times the measured resistivities of seven magnets that are ordered at 300 K, and Fe's current a polarisation of 21%, against 77% measured in a film (arXiv:2412.20531). Those runs had passed the checks that this one failed."}}, "run_times": {"this_property": ["PBEsol single point, 2 runs (8 atoms, spin-polarised): 7 s (80 k-points) and 27 s (840 k-points) on 4 vCPUs (Intel Xeon).", "PBEsol relaxation (8 atoms, 324 k-points, spin-polarised, 6 steps): 14 s on 16 vCPUs (Intel Xeon).", "PBEsol DFPT electron–phonon coupling with its ground state and Boltzmann resistivity (8 atoms, 486 k-points, 18-point q-mesh, 9,216-point fine k- and q-mesh, spin-polarised): 18 min on 60 vCPUs (AMD EPYC).", "Together these used 18 vCPU-hours."]}}